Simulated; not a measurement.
{"formula": "La2CuAg3Sn4", "space_group": "P-4m2", "property": "Bader charges", "method": {"name": "r²SCAN, with Bader's analysis of the density", "program": "our DFT code", "known_error": "In our tests on over 100 crystals, our DFT code's and VASP's mean charges of an element differed by 0.01 e in the median, and by about 0.3 e at most, in perchlorates, where our DFT code's match a calculation with all the electrons."}, "notes": ["Sites are numbered by element in the order of the structure's list, and are given only where an element's atoms differ by 0.05 e or more.", "A Bader charge is not an oxidation state: in a salt it's usually smaller, and in an alloy it also counts how the atoms share the space.", "Our own script averages the atoms' charges, and gives any maximum of the density on a bond between two like atoms of a non-metal or metalloid to those atoms.", "Electrons between the atoms, as in an electride, count as an atom's unless the density has a maximum there.", "The values leave out spin–orbit coupling."], "values": {"mean_charges_e": {"La": 1.55, "Cu": -0.31, "Ag": -0.62, "Sn": -0.24}, "charges_of_unlike_sites_e": {"Ag1": -0.55, "Ag2": -0.65, "Sn1": -0.09, "Sn2": -0.09, "Sn3": -0.38}, "mean_basin_volumes_Å3": {"La": 24.9, "Cu": 17.5, "Ag": 22.7, "Sn": 26.1}}, "structure": {"cell": {"a": 4.583, "c": 11.426}, "sites": [["La", "2g", 0, 0.5, 0.2317], ["Cu", "1a", 0, 0, 0], ["Ag", "1b", 0.5, 0.5, 0], ["Ag", "2g", 0, 0.5, 0.643], ["Sn", "1c", 0.5, 0.5, 0.5], ["Sn", "1d", 0, 0, 0.5], ["Sn", "2g", 0, 0.5, 0.8758]], "relaxed_in": "r²SCAN", "starting_structure": "a calculated one from the Alexandria database"}, "ground_state": {"method": "r²SCAN", "program": "our DFT code", "energy_above_hull_meV_per_atom": 44, "magnetic_order": "none"}, "run_times": {"this_property": ["Our DFT code, r²SCAN single point with Bader charges (10 atoms, 384 k-points): 53 s on 4 vCPUs (AMD EPYC)."]}}